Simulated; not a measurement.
{"step": "SiIN(CH3)2* → SiN(CH3)2* + I*", "face": "C54-TiSi₂(131)", "about": "Part of a network of reactions for the thermal atomic layer deposition of TiSi2 on itself. The slab was cut from the crystal at rev-vdW-DF2's lattice (a = 4.805, b = 8.267, c = 8.541 Å), and is 7.5 Å thick, with its lowest 50% of atoms held and Si and Ti outermost. In rev-vdW-DF2 its surface energy is 10% above that of the lowest face that was tried, (111), at chemical potentials midway between those of the film's equilibria with its two neighbouring solids. In rev-vdW-DF2's tests of this slab with Cl, CO and an adatom, a finer k-mesh than the energies' moved an energy of adsorption by up to 0.01 eV (0.8%), a wider cell (where the site was the same) by 0.008 eV (0.5%), and more held layers by 0.01 eV (0.7%), where the percentages are of those energies' mean size. By rev-vdW-DF2's static energies this ending would take up more Si even at the film's Si-poor limit, so a lone fragment here binds to a face that would probably be partly covered. The film is taken to be this form of the crystal, though it may grow in another, or be amorphous.", "method": "Plane-wave PAW DFT in our DFT code. rev-vdW-DF2 made the structures and vibrations, from starts that learned potentials proposed, and r²SCAN+rVV10, optB88-vdW and RPBE are single points on those structures. optB88-vdW is close kin to rev-vdW-DF2, so their agreement shows little, and RPBE has no dispersion, so it binds large fragments too weakly. A star marks what is adsorbed. Each fragment is alone in its cell on a clean face, where a film that grows is crowded and rough. Energies are electronic, with no zero-point energy unless they say so. The slab is Ti24Si48, with its lowest 36 atoms held, in a cell of 1.11 nm² by 25 Å, with a dipole correction. Its k-mesh is 2×2 shifted for structures and 3×3 shifted for energies, which are extrapolated from a Gaussian smearing of 0.2 eV. Each energy had a search for lower electronic states. rev-vdW-DF2's also tested for a magnet, and the other methods have spin only where it found one. Wavenumbers are with the slab held still, so by the reduced mass the stretch of a bond to one of its atoms is too low, by up to about half where that atom is much the lighter. Reactants and products are each at their lowest found, and apart, from runs that aren't among those timed here. Atoms count as bonded within 1.22 times the sum of their covalent radii plus 0.1 Å, and hollows of different stacking aren't told apart.", "search": "The learned potential PET-MAD began 18 scans and 40 guesses with the bonds half made, and refined the lowest, which it also tried at 24 other places. Another learned potential climbed from 32 copies of the lowest tops. A second search began from a low pose of SiIN(CH3)2* that DFT had relaxed, and DFT also tried pulling that apart. DFT tried 4 of the lowest paths, and a lower one may exist. Moves between sites and conformers are taken to be faster than the step. One calculator jumped between all these structures, which is the likely cause of any warning on its trajectory's energy.", "known_errors": ["Against 15 barriers of small molecules on Ru, Rh, Ir and NiAl, derived from measurements (three are those of functionals that match molecular beams, one of them RPBE), the mean absolute error was 0.41 eV (46% of the mean size) in rev-vdW-DF2, 0.50 (55%) in r²SCAN+rVV10, 0.35 (39%) in optB88-vdW and 0.16 (18%) in RPBE. On average rev-vdW-DF2 put the 7 from the gas 0.56 eV (77%) too low, the 5 splittings on the surface 0.29 eV (31%) too low and the 3 recombinations 0.28 eV (22%) too high. In rev-vdW-DF2, 29 differences between them of over 0.2 eV (0.87 on average) were 58% off, and 86% had the right sign. So rev-vdW-DF2 missed our pass mark (0.2 eV and 25%, with differences under 50% off and 85% right in sign). RPBE met it. Trends between faces are barely tested. No measured case had a halogen, a precursor or a large ligand, or was on Mo or a silicide.", "A random 162 steps were searched again on PET-MAD alone, about three times as hard and from another seed. In rev-vdW-DF2 its top was over 0.1 eV lower (about 14% of a typical barrier) in 24, and that much higher in 11. Only 10 of the lower ones were converged saddles that lead to the products, and those were at most 0.5 eV lower.", "As a test of the program alone, VASP made r²SCAN+rVV10 single points on the same structures for 1099 steps of smaller fragments without spin. Its barriers differed from our DFT code's by a mean 0.004 eV (0.6% of their mean size), and by at most 0.03."], "outcome": "The top is a saddle that was converged on DFT's forces, with a negative curvature along its mode. DFT relaxations from its two sides gave the structures before and after it. Those could stop at 0.05 eV/Å, so either may be a shelf and no true minimum. The Si–I distance is already 3.21 Å in the minimum before this saddle, as such a bond is stretched in the reactant too.", "top_above_the_reactants_eV": {"r²SCAN+rVV10": 0.47, "optB88-vdW": 0.38, "RPBE": 0.38}, "reaction_energy_eV": {"rev-vdW-DF2": -0.38, "r²SCAN+rVV10": -0.31, "optB88-vdW": -0.42, "RPBE": -0.41, "range": "0.11 eV, 29% of their mean size (0.11 eV without RPBE)", "signs": "agree"}, "rates": {"about": "By transition-state theory, at kT/h over the highest in free energy of the top and the two sides, with no tunnelling, diffusion or count of equivalent paths. Where two fragments meet, a constant is per site, and is to be multiplied by both coverages. The adsorbate's atoms vibrate harmonically on a rigid slab, with imaginary modes and those under 50 cm⁻¹ raised to that, which understates the entropy of what is loosely bound.", "°C": [200, 300, 400], "forward": {"rev-vdW-DF2_zero_point_change_to_the_top_eV": -0.02, "rev-vdW-DF2_prefactor_over_the_top_at_300_°C_per_s": "3.5e+12", "log10_rate_constant_per_s": {"rev-vdW-DF2": [8.8, 9.5, 10.0], "r²SCAN+rVV10": [7.7, 8.6, 9.2], "optB88-vdW": [8.7, 9.4, 9.9], "RPBE": [8.7, 9.4, 9.9], "range": [1.1, 0.9, 0.8], "range_without_RPBE": [1.1, 0.9, 0.8]}}, "backward": {"rev-vdW-DF2_zero_point_change_to_the_top_eV": 0.0, "rev-vdW-DF2_prefactor_over_the_top_at_300_°C_per_s": "2.7e+12", "log10_rate_constant_per_s": {"rev-vdW-DF2": [4.5, 5.9, 6.9], "r²SCAN+rVV10": [4.1, 5.6, 6.6], "optB88-vdW": [3.9, 5.4, 6.5], "RPBE": [4.0, 5.5, 6.6], "range": [0.6, 0.5, 0.4], "range_without_RPBE": [0.6, 0.5, 0.4]}}}, "in_rev-vdW-DF2": {"apart": {"SiIN(CH3)2*": "N to 1 Ti; Si to 3 Si and 2 Ti; I to 1 Ti", "SiN(CH3)2*": "N to 1 Ti; Si to 3 Si and 2 Ti", "I*": "I to 1 Ti"}, "along_the_path": {"before": {"eV_against_the_top_on_the_structures_mesh": -0.38, "parting_Si10–I11_Å": 3.21, "bonded": "N to 1 Ti; Si to 3 Si and 2 Ti; I to 1 Ti"}, "top": {"eV_against_the_top_on_the_structures_mesh": 0.0, "parting_Si10–I11_Å": 4.64, "bonded": "N to 1 Ti; Si to 3 Si and 2 Ti; I to 1 Si and 1 Ti"}, "after": {"eV_against_the_top_on_the_structures_mesh": -0.58, "parting_Si10–I11_Å": 7.14, "bonded": "N to 1 Ti; Si to 3 Si and 2 Ti; I to 1 Ti"}}, "at_the_top": {"bonds_to_the_slab_Å": {"N5–Ti(s)": [2.29], "Si10–Si(s)": [2.35, 2.42, 2.67], "Si10–Ti(s)": [2.66, 2.83], "I11–Si(s)": [3.0], "I11–Ti(s)": [3.04]}, "own_bonds_Å": {"C1–N5": 1.48, "N5–C6": 1.49, "N5–Si10": 1.86}, "bader_charge_e": -0.82, "bader_charges_e": {"C1": 0.29, "N5": -1.38, "C6": 0.28, "Si10": 0.41, "I11": -0.51}, "work_function_eV": {"clean": 4.38, "with_it": 4.19}, "d_band_centre_of_the_bonded_atoms_when_clean_eV": 0.95, "largest_move_of_a_slab_atom_Å": 0.2, "wavenumbers_cm-1": "24i 50 78 79 105 138 175 192 225 246 254 326 346 429 549 882 1006 1075 1091 1130 1201 1387 1412 1417 1433 1436 1449 2907 2909 2973 2976 3016 3018", "structure_Å": "C1 0.00 0.00 2.90; H2 -0.63 -0.84 3.23; H3 -0.61 0.67 2.28; H4 0.35 0.55 3.79; N5 1.16 -0.51 2.12; C6 2.03 -1.30 3.03; H7 1.51 -2.22 3.33; H8 2.96 -1.58 2.52; H9 2.28 -0.71 3.93; Si10 2.09 0.78 1.15; I11 5.95 3.13 2.19; Ti(s) 0.72 -1.46 0.08; Si(s) 2.90 -0.40 -0.71; Si(s) 0.08 0.90 -0.60; Si(s) 1.68 2.84 -0.02; Ti(s) 4.34 1.68 0.05; Si(s) 6.52 2.87 -0.74"}}, "notes_on_the_results": {"doubts": ["SiIN(CH3)2* is 0.84 eV higher in rev-vdW-DF2 in the lowest pose found with no bond past the usual limit."]}, "run_times": ["a search for a fragment's poses with the learned potential PET-MAD (83 atoms): 467 s on 16 vCPUs (Intel Xeon).", "a search for a step's saddles with the learned potential PET-MAD, 2 runs (83 atoms): 704 to 1,007 s each on 16 vCPUs (AMD EPYC, Intel Xeon).", "rev-vdW-DF2 search for a saddle and its ends in our DFT code, with the learned potential PET-MAD choosing the steps, 6 runs (83 atoms): 197 to 3,384 s each on 16 vCPUs (AMD EPYC, Intel Xeon).", "rev-vdW-DF2 relaxation of a slab in our DFT code (72 atoms): 31 s on 16 vCPUs (AMD EPYC).", "rev-vdW-DF2 single point on a slab in our DFT code, with a search for lower electronic states, 3 runs (72 to 83 atoms): 14 to 483 s each on 16 vCPUs (AMD EPYC, Intel Xeon).", "r²SCAN+rVV10 single point on a slab in our DFT code, with a search for lower electronic states, 2 runs (72 to 83 atoms): 96 to 104 s each on 16 vCPUs (AMD EPYC).", "optB88-vdW single point on a slab in our DFT code, with a search for lower electronic states, 2 runs (72 to 83 atoms): 31 to 44 s each on 16 vCPUs (AMD EPYC).", "RPBE single point on a slab in our DFT code, with a search for lower electronic states, 2 runs (72 to 83 atoms): 35 to 40 s each on 16 vCPUs (AMD EPYC, Intel Xeon).", "searches for saddles and their ends with a learned potential, and not DFT (83 atoms): 22 s on one shared H100.", "rev-vdW-DF2 force constants of an adsorbate by finite differences in our DFT code, 2 runs (83 atoms): 588 to 662 s each on 16 vCPUs (AMD EPYC, Intel Xeon)."]}